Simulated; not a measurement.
{"formula": "C11H10O5", "space_group": "P2_1", "property": "effective masses", "method": {"name": "r²SCAN+rVV10 without spin–orbit coupling or phonons, as the bare bands' conductivity masses, averaged over each edge's carriers at 300 K", "program": "The DFT code and BoltzTraP2 26.3.1"}, "notes": ["A carrier's mass is the harmonic mean over directions.", "The distance to the next band is the least at one k-point, among the states within 0.1 eV of the edge.", "A density-of-states mass gives the effective density of states at 300 K, and can lie under the conductivity mass where a band isn't parabolic.", "Values are capped at 50 mₑ. A heavier mass is only rough, and the interpolation's noise can make it far too light.", "Coordinates of k are in the reciprocal axes of the conventional cell.", "The remaining notes are on the crystal's structure and ground state.", "In a crystal of molecules, the gap in r²SCAN+rVV10 was typically 35 to 45% narrower than by G₀W₀ in our tests."], "structure": {"cell": {"a": 7.041, "b": 9.025, "c": 7.296, "beta": 99.95}, "sites": [["C", "2a", 0.0217, 0, 0.168], ["C", "2a", 0.0626, 0.145, 0.2151], ["C", "2a", 0.1002, 0.8877, 0.2897], ["C", "2a", 0.1763, 0.1865, 0.3853], ["C", "2a", 0.2152, 0.3471, 0.4068], ["C", "2a", 0.2083, 0.9264, 0.4655], ["C", "2a", 0.2443, 0.0761, 0.5157], ["C", "2a", 0.2961, 0.8079, 0.5879], ["C", "2a", 0.332, 0.9803, 0.8394], ["C", "2a", 0.3571, 0.104, 0.7069], ["C", "2a", 0.4636, 0.9918, 0.0244], ["H", "2a", 0.0087, 0.2316, 0.1171], ["H", "2a", 0.0627, 0.4703, 0.9655], ["H", "2a", 0.1414, 0.6797, 0.3225], ["H", "2a", 0.1807, 0.9734, 0.8555], ["H", "2a", 0.3338, 0.4971, 0.5676], ["H", "2a", 0.3092, 0.2059, 0.764], ["H", "2a", 0.3861, 0.4922, -0.0051], ["H", "2a", 0.4409, 0.899, 0.1138], ["H", "2a", 0.4356, 0.0945, 0.0939], ["H", "2a", 0.5101, 0.1187, 0.6994], ["O", "2a", 0.0679, 0.7486, 0.2317], ["O", "2a", 0.1493, 0.4376, 0.2877], ["O", "2a", 0.3033, 0.6792, 0.5315], ["O", "2a", 0.3295, 0.3874, 0.5639], ["O", "2a", 0.376, 0.8366, 0.7612]], "relaxed_in": "r²SCAN+rVV10", "starting_structure": "a measured one from the Crystallography Open Database"}, "values": {"electron_mass_mₑ": 13, "electron_masses_by_direction_mₑ": {"along b": 5.4, "at 3° from a": 32, "at 3° from the normal to the ab plane": "over 50"}, "electron_density_of_states_mass_mₑ": 11, "effective_density_of_conduction_states_at_300_K_per_cm3": 9.7e+20, "conduction_bottom_at": "zone-boundary point k = (0.5, 0, 0)", "distance_to_the_next_conduction_band_eV": 0.0, "hole_mass_mₑ": 5.5, "hole_masses_by_direction_mₑ": {"along b": 2.3, "along a": 9.7, "normal to the ab plane": "over 50"}, "hole_density_of_states_mass_mₑ": 7.6, "effective_density_of_valence_states_at_300_K_per_cm3": 5.2e+20, "valence_top_at": "zone-boundary point k = (0, 0, 0.5)", "distance_to_the_next_valence_band_eV": 0.04}, "ground_state": {"method": "r²SCAN+rVV10", "program": "dft", "energy_above_hull_meV_per_atom": 176, "magnetic_order": "none"}, "notes_on_the_results": {"notes": ["Electrons, whose edge lies at the zone-boundary point k = (0.5, 0, 0): 5.39 mₑ along b, 32.2 at 3° from a and 100 at 3° from the normal to the ab plane, with a harmonic mean of 13.3. Their density-of-states mass, with all bands and valleys, is 11.5 mₑ. At the edge's own wavevector, the next band lies 0.12 eV higher. Among the states within 0.1 eV of the edge, that vertical distance falls to zero.", "Holes, whose edge lies at the zone-boundary point k = (0, 0, 0.5): 2.29 mₑ along b, 9.65 along a and 370 normal to the ab plane, with a harmonic mean of 5.52. Their density-of-states mass, with all bands and valleys, is 7.57 mₑ. At the edge's own wavevector, the next band lies 0.14 eV lower. Among the states within 0.1 eV of the edge, that vertical distance falls to about 0.04 eV.", "The remaining notes are on the crystal's structure and ground state.", "Its volume ends 5% smaller than in the measured structure from which it began. The calculation leaves out thermal and zero-point expansion."], "on_the_method": {"known_error": "We have no test on crystals of molecules or on bands as narrow as its electrons' and holes', whose masses depend strongly on the functional, and whose real carriers often hop as small polarons."}}, "run_times": {"this_property": ["r²SCAN+rVV10 single point with band energies, 5 runs (52 atoms, 24 k-points): from 8 s (bands at 2 k-points) to 66 s (bands at 320 k-points) on 16 vCPUs, summing to 3.3 min.", "BoltzTraP2, band interpolation and Boltzmann transport (52 atoms, 5 bands, 269 irreducible k-points): 3 s on 4 vCPUs (Intel Xeon).", "Together these used 53 vCPU-minutes."]}}